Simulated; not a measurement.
{"formula": "GaVF6", "space_group": "R-3", "property": "effective masses", "method": {"name": "r²SCAN+U without spin–orbit coupling or phonons, as the bare bands' conductivity masses, averaged over each edge's carriers at 300 K", "program": "The DFT code and BoltzTraP2 26.3.1"}, "notes": ["A carrier's mass is the harmonic mean over directions.", "The distance to the next band is the least at one k-point, among the states within 0.1 eV of the edge.", "A density-of-states mass is that of one band with both spins which would hold as many carriers.", "The moments are held in their order, which a real crystal may have lost at 300 K. Another order, even of nearly the same energy, can halve or double a heavy mass.", "Values are capped at 50 mₑ. A heavier mass is only rough, and the interpolation's noise can make it far too light.", "These masses can depend strongly on the U, and with the same U two codes differed by a quarter in one of our tests. Real carriers in such a crystal may hop as small polarons, which are left out.", "Coordinates of k are in the reciprocal axes of the conventional cell.", "The remaining notes are on the crystal's structure and ground state.", "In our tests on five chlorides and bromides, the gap in r²SCAN with a U was up to 1.5 eV too narrow. We have tested no fluoride, whose gap may be several eV too narrow.", "r²SCAN+U can choose the wrong magnetic order, or give one to a crystal that really has none."], "caution": "Some of these results are doubtful; see the notes after them.", "values": {"electron_mass_mₑ": "over 50", "electron_masses_by_direction_mₑ": {"in the ab plane": "over 50", "along c": "over 50"}, "electron_density_of_states_mass_mₑ": 28, "effective_density_of_conduction_states_at_300_K_per_cm3": 3.8e+21, "conduction_bottom_at": "Γ", "distance_to_the_next_conduction_band_of_its_spin_eV": 1.54, "distance_to_the_conduction_bottom_of_the_other_spin_eV": 1.29, "hole_mass_mₑ": 21, "hole_masses_by_direction_mₑ": {"in the ab plane": 17, "along c": 40}, "hole_density_of_states_mass_mₑ": 18, "effective_density_of_valence_states_at_300_K_per_cm3": 1.9e+21, "valence_top_at": "zone-boundary point k = (0, 0.5, 1)", "distance_to_the_next_valence_band_of_its_spin_eV": 0.0, "distance_to_the_valence_top_of_the_other_spin_eV": "over 3"}, "structure": {"cell": {"a": 5.007, "c": 13.29}, "sites": [["Ga", "3a", 0, 0, 0], ["V", "3b", 0, 0, 0.5], ["F", "18f", 0.005, 0.3834, 0.7486]], "relaxed_in": "r²SCAN+U (U = 1 eV on V)", "starting_structure": "a calculated one from the Alexandria database"}, "ground_state": {"method": "r²SCAN+U", "program": "dft", "energy_above_hull_meV_per_atom": 0, "magnetic_order": "ferromagnetic", "kind_of_order_is_decided_in_this_method": false}, "notes_on_the_results": {"notes": ["Electrons, whose edge lies at Γ: 170 mₑ in the ab plane and 59 along c, with a harmonic mean of 100. Their density-of-states mass, that of one band with both spins which would hold as many carriers as all their valleys do, is 28.4 mₑ. At the edge's own wavevector, the next band of its spin lies 2.46 eV higher. Among the states within 0.1 eV of the edge, that vertical distance falls to about 1.54 eV. The other spin's edge lies about 1.29 eV higher.", "Holes, whose edge lies at the zone-boundary point k = (0, 0.5, 1): 16.8 mₑ in the ab plane and 40.1 along c, with a harmonic mean of 20.8. Their density-of-states mass, that of one band with both spins which would hold as many carriers as all their valleys do, is 17.6 mₑ. At the edge's own wavevector, the next band of its spin lies 0.21 eV lower. Among the states within 0.1 eV of the edge, that vertical distance falls to zero. The other spin's edge lies about 3.28 eV lower.", "HSE06 puts the conduction bottom at zone-boundary point k = (0.5, 0, 0.5), so the electrons' masses may differ from these.", "The gap of these bands, 1.88 eV, is well under HSE06's, 3.74, but HSE06 can overstate the gaps of such compounds, so either may be the nearer.", "The remaining notes are on the crystal's structure and ground state.", "The magnetic order is undecided, since the lowest states are too close to rank with confidence."], "on_the_method": {"known_error": "We have no test on magnets or on bands as narrow as its electrons' and holes', whose masses depend strongly on the functional and the U, and whose real carriers often hop as small polarons."}}, "run_times": {"this_property": ["r²SCAN+U single point with band energies, 4 runs (8 atoms, 8×8×8 k-mesh, spin-polarised): from 7 s (bands at 90 k-points) to 15 s (bands at 320 k-points) on 16 vCPUs (AMD EPYC), summing to 43 s.", "BoltzTraP2, band interpolation and Boltzmann transport (8 atoms, 3 bands, 251 irreducible k-points): 6 s on 4 vCPUs (Intel Xeon).", "Together these used 12 vCPU-minutes."]}}